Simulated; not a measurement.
{"series": "Loss of a proton from Sc(III) with 1 × citrate, at a net charge of q", "what_changes": "the net charge q, by protons", "about": "These values are gathered from the members' own records, and the series may have further members that aren't given here. A pair of members is compared in the methods that have both. The methods disagree on it if two put it in opposite orders, each by more than any stated margin, and it's otherwise too close to tell if one is within that margin. Signs are counted likewise. A percentage is null where the mean size is within the margin. Agreement between methods doesn't show that they're right.", "quantities": [{"quantity": "pKa, with 12 outer waters", "methods_and_checks": ["Single points in def2-TZVPD and SMD water, with any CCSD(T) in a local approximation (DLPNO) and near its basis limit, on B3LYP-D4's structures and vibrations of the lowest forms that a learned potential proposed, at 25 °C. Any CCSD(T) has ωB97M-V's outer waters. All methods share their arrangements, which scatter by about 6 kJ/mol a solute, so small differences between members may be chance. Against 183 pKa values of complexes and oxoacids that were measured, or follow from measured constants, ωB97M-V's values with 12 outer waters were 1.6 powers of ten off on average (26% of their mean size), with a mean error of −0.3. The other methods' average misses were: PBE0-D3(BJ) 2.2, r²SCAN-D4 2.6, CCSD(T) 2.1 (on 81). Between like-charged cases that differ only in the ion or the ligand, the 1548 changes were off by 55% of their measured mean size, and 90% of the 1221 of a power of ten or more had the right sign. Within one oxidation state, the 563 changes were off by 80% of their measured mean size, and 85% of the 362 of a power of ten or more had the right sign. The check of ωB97M-V, whose marks were 2 powers of ten, 50% and 85%, was missed. "], "members": [{"member": "q = +1", "note": "[Sc(C₆H₆O₇)(H₂O)₄]⁺ ⇌ [Sc(C₆H₅O₇)(H₂O)₄] + H⁺.", "ωB97M-V": 3.1, "PBE0-D3(BJ)": 1.2, "r²SCAN-D4": 1.0}, {"member": "q = 0", "note": "[Sc(C₆H₅O₇)(H₂O)₄] ⇌ [Sc(C₆H₅O₇)(OH)(H₂O)₃]⁻ + H⁺.", "ωB97M-V": 7.0, "PBE0-D3(BJ)": 8.0, "r²SCAN-D4": 6.8}], "agreement": {"margin": 0.5, "all methods": {"on_each_member's_sign": {"agree": 2, "disagree": 0}, "on_each_pair's_order": {"agree": 1, "disagree": 0}}, "PBE0-D3(BJ) against ωB97M-V": {"on_each_member's_sign": {"agree": 2, "disagree": 0}, "on_each_pair's_order": {"agree": 1, "disagree": 0}, "mean_difference": -0.45, "mean_absolute_difference_as_percent_of_the_mean_size": 28.7, "mean_absolute_difference_in_changes_between_members_as_percent_of_their_mean_size": 74.4}, "r²SCAN-D4 against ωB97M-V": {"on_each_member's_sign": {"agree": 2, "disagree": 0}, "on_each_pair's_order": {"agree": 1, "disagree": 0}, "mean_difference": -1.15, "mean_absolute_difference_as_percent_of_the_mean_size": 22.8, "mean_absolute_difference_in_changes_between_members_as_percent_of_their_mean_size": 48.7}}}, {"quantity": "pKa, with no outer waters", "methods_and_checks": ["Single points in def2-TZVPD and SMD water, with any CCSD(T) in a local approximation (DLPNO) and near its basis limit, on B3LYP-D4's structures and vibrations of the lowest forms that a learned potential proposed, at 25 °C. Each species' form was chosen by ωB97M-V, allowing for outer waters, and so needn't be its lowest without them, or in another method. Against 184 pKa values of complexes and oxoacids that were measured, or follow from measured constants, ωB97M-V's values with no outer waters were 3.7 powers of ten off on average (61% of their mean size), with a mean error of −1.6. The other methods' average misses were: PBE0-D3(BJ) 3.7, r²SCAN-D4 3.6, LC-ωPBE-D3(BJ) 3.8, CCSD(T) 4.3 (on 98). Between like-charged cases that differ only in the ion or the ligand, the 1583 changes were off by 91% of their measured mean size, and 87% of the 1256 of a power of ten or more had the right sign. Within one oxidation state, the 564 changes were off by 118% of their measured mean size, and 85% of the 363 of a power of ten or more had the right sign. The check of ωB97M-V, whose marks were 2 powers of ten, 50% and 85%, was missed. "], "members": [{"member": "q = +1", "note": "[Sc(C₆H₆O₇)(H₂O)₄]⁺ ⇌ [Sc(C₆H₅O₇)(H₂O)₄] + H⁺.", "ωB97M-V": 0.1, "PBE0-D3(BJ)": 1.9, "r²SCAN-D4": 0.4, "LC-ωPBE-D3(BJ)": 2.4}, {"member": "q = 0", "note": "[Sc(C₆H₅O₇)(H₂O)₄] ⇌ [Sc(C₆H₅O₇)(OH)(H₂O)₃]⁻ + H⁺.", "ωB97M-V": 7.1, "PBE0-D3(BJ)": 10.0, "r²SCAN-D4": 8.7, "LC-ωPBE-D3(BJ)": 10.3}], "agreement": {"margin": 0.5, "all methods": {"on_each_member's_sign": {"agree": 1, "disagree": 0, "too_close_to_tell": 1}, "on_each_pair's_order": {"agree": 1, "disagree": 0}}, "PBE0-D3(BJ) against ωB97M-V": {"on_each_member's_sign": {"agree": 1, "disagree": 0, "too_close_to_tell": 1}, "on_each_pair's_order": {"agree": 1, "disagree": 0}, "mean_difference": 2.35, "mean_absolute_difference_as_percent_of_the_mean_size": 65.3, "mean_absolute_difference_in_changes_between_members_as_percent_of_their_mean_size": 15.7}, "r²SCAN-D4 against ωB97M-V": {"on_each_member's_sign": {"agree": 1, "disagree": 0, "too_close_to_tell": 1}, "on_each_pair's_order": {"agree": 1, "disagree": 0}, "mean_difference": 0.95, "mean_absolute_difference_as_percent_of_the_mean_size": 26.4, "mean_absolute_difference_in_changes_between_members_as_percent_of_their_mean_size": 18.6}, "LC-ωPBE-D3(BJ) against ωB97M-V": {"on_each_member's_sign": {"agree": 1, "disagree": 0, "too_close_to_tell": 1}, "on_each_pair's_order": {"agree": 1, "disagree": 0}, "mean_difference": 2.75, "mean_absolute_difference_as_percent_of_the_mean_size": 76.4, "mean_absolute_difference_in_changes_between_members_as_percent_of_their_mean_size": 12.9}}}]}